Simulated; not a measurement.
{"formula": "SrPd2In2", "space_group": "C2/m", "property": "optical response and colour of a metal", "method": {"name": "r²SCAN", "program": "dft", "known_error": "In our tests on 21 metals, its reflectance near 633 nm missed the measured one by 4 percentage points in the median, but by 19 to 28 in copper, TiN and AuAl₂, and in an earlier test by 38 in VN."}, "notes": ["The spectrum is that of independent particles, without local fields or spin–orbit coupling. The free electrons' damping isn't calculated, but taken as 0.1 eV. The transitions between bands are smeared by 0.1 eV, and their lifetimes, which would smooth peaks and dips, are left out.", "A reflectance is a flat surface's at normal incidence, and the colour is that of its mirror reflection in daylight. They and ε are means over polarisations. The film is free-standing and has that mean ε, and the sunlight is AM1.5G. The sphere is far smaller than the wavelength, and a value for a range is a mean over photon energy.", "The lowest plasmon is taken as the first energy at which ε₁ rises through zero with an ε₂ under 2, or under 5 if that zero is sharp. The strongest peak of energy loss can lie far higher. Over 8 eV ε₁ often grazes zero, so the plasmon can be many eV wide, and another zero could have counted. Its energy hasn't been tested against measurement."], "caution": "The crystal's structure or ground state is in some doubt; see the notes after the results.", "values": {"unscreened_plasma_energy_of_free_electrons_eV": 4.69, "least_unscreened_plasma_energy_over_polarisations_eV": 3.69, "polarisation_of_plasmon_and_onset": "in the direction in which the crystal conducts best", "lowest_plasmon_eV": 10.02, "interband_onset_eV": null, "reflectance_percent": {"450 nm": 49, "550 nm": 64, "633 nm": 69, "650 nm": 69}, "permittivity_at_633_nm": {"ε1": -11, "ε2": 13}, "interband_ε2": {"0.5 eV": 67, "0.75 eV": 42, "1 eV": 25, "1.25 eV": 21, "1.5 eV": 24, "2 eV": 11, "3 eV": 5.8, "5 eV": 4.5}, "plasmonic_quality_−ε1/ε2_at_633_nm": 0.9, "colour_CIELAB": {"L*": 84, "a*": 1, "b*": 14, "C*": 14}, "sunlight_absorbed_by_an_opaque_piece_percent": 35, "daylight_through_a_10_nm_film_percent": 40, "width_of_hyperbolic_range_eV": 0.0, "absorption_of_a_small_sphere_in_water_um2_per_um3": {"400 to 700 nm": 32, "700 to 1350 nm": 5.3}, "mean_interband_ε2_from_800_to_2500_nm": 33}, "structure": {"cell": {"a": 6.676, "b": 7.176, "c": 5.702, "beta": 118.66}, "sites": [["Sr", "2a", 0, 0, 0], ["Pd", "4h", 0, 0.2054, 0.5], ["In", "4i", 0.3823, 0, 0.7022]], "relaxed_in": "r²SCAN", "starting_structure": "a calculated one from the Alexandria database"}, "ground_state": {"method": "r²SCAN", "program": "dft", "energy_above_hull_meV_per_atom": 56, "magnetic_order": "none"}, "notes_on_the_results": {"notes": ["The free electrons' plasma energy is 4.69 eV (5.1 nearly perpendicular to the bc plane, 5.1 along b and 3.7 at 8° from c). The plasmon is given for light polarised in the direction in which the crystal conducts best. That polarisation's ε₁ first rises through zero at 4.20 eV, but with an ε₂ of 5.7 that is too damped to count as a plasmon. The lowest zero that is sharp, or has little loss, is the plasmon at 10.02 eV.", "Up to 8 eV, the mean ε₂ of the transitions between bands has a local peak of 3.5 at 7.3 eV. For light polarised in the direction in which the crystal conducts best, the ε₂ of the transitions between bands is already over 1 at 0.3 eV, the lowest energy that is looked at, so no onset is given. A clear window, in which it stays under 1 just above the plasmon, is looked for only where the plasmon lies under 5 eV.", "At 633 nm, depending on the polarisation, the reflectance runs from 67 to 72%, a contrast of 5 points.", "The absorption of a small sphere of it in water has no strong, clear peak between 0.5 and 5 eV, but rises to 94 μm² per μm³ by 5 eV. The sphere's plasmon needs ε₁ near −3.5 and a small ε₂.", "From 3.20 eV to 4.35 eV, ε₁ is negative for one polarisation and positive for another, and that is the widest of several such stretches. But to count as hyperbolic it has to be larger in size than ε₂ in both, and no such range is 0.05 eV wide. Within that stretch it comes nearest at 3.43 eV, where ε is −1.5 + 5.9i along b and 1.3 + 5.1i at 41° from c.", "The remaining notes are on the crystal's structure and ground state.", "Another structure of this formula, one from Alexandria in space group P4/nmm, lies 32 meV per atom below the crystal."]}, "run_times": {"this_property": ["r²SCAN single point with independent-particle optics (5 atoms, 504 k-points, 252-point k-mesh for the optics, 86 bands, k·p interpolation between the k-points): 1.9 min on 4 vCPUs (Intel Xeon)."]}}